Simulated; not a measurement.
{"formula": "Fe2CoGe", "space_group": "F-43m", "property": "surface energy and work function", "of": {"face": "(1 1 1)", "terminations": ["half a plane of Fe, with Ge at 0.82 Å beneath it as cut", "half a plane of Fe, with Fe at 0.82 Å and Co at 1.64 Å beneath it as cut"]}, "method": {"name": "r²SCAN on a slab", "program": "dft", "known_error": "In our r²SCAN tests on four faces of Fe and Ni, work functions were 0.25 to 1.0 eV too low, and Fe's mean surface energy matched measurement; other magnets' are untested."}, "notes": ["The slab was started in the crystal's magnetic order, and no other was tried at the face.", "The surface stress is rough: in our test on one face of a metal, it went from 0.8 to 1.9 N/m with the mesh and the thickness.", "The moments are sizes, for each element's outermost atoms, however deep those lie. Each is within a sphere whose radius is about 0.4 of its atom's shortest bond, so a change in that bond at the face changes the value by that alone.", "The cut leaves half of one plane on each side, and a face that ends in a whole plane can have very different values.", "The cut breaks 35.6 Fe–Ge (2.46 to 2.85 Å), 28.5 Fe–Co (2.46 to 2.85 Å), 14.3 Fe–Fe (2.46 Å) and 7.1 Co–Ge (2.46 Å) bonds per nm², for the two new faces together.", "The slab's two sides differ, so its energy and stress are their means, and any pair of numbers is in the order of the terminations.", "The slab is bare and stoichiometric. A learned potential (PET-OMat) chose its cut and starting positions, from which r²SCAN relaxed it, with its middle held. A reconstruction may have been missed, and no other thickness was tried.", "The remaining notes are on the crystal's structure and ground state.", "r²SCAN puts the magnetic metals Cr, Fe and Co too low in energy beside many of their compounds, so one that has been made can seem unstable, most of all where that element is among its competing phases.", "r²SCAN can give a metal moments that are too large, or that the real one lacks, and can choose the wrong order."], "caution": "Some of these results are doubtful; see the notes after them.", "values": {"mean_surface_energy_J_per_m2": 2.04, "work_function_eV": [4.25, 4.05], "mean_tensile_surface_stress_averaged_over_directions_N_per_m": 2.0, "outer_atoms_move_out_from_slab_middle_A": [{"Fe": -0.23}, {"Fe": -0.08}], "moment_within_spheres_of_topmost_atoms_μB": [{"Fe": 2.82, "Co": {"least": 1.11, "greatest": 1.5}}, {"Fe": 3.17, "Co": 1.59}], "their_moment_within_spheres_in_the_crystal_μB": [{"Fe": 2.02, "Co": 1.33}, {"Fe": 2.02, "Co": 1.33}]}, "structure": {"cell": {"a": 5.692}, "sites": [["Fe", "4a", 0, 0, 0], ["Fe", "4c", 0.25, 0.25, 0.25], ["Co", "4b", 0.5, 0.5, 0.5], ["Ge", "4d", 0.75, 0.75, 0.75]], "relaxed_in": "r²SCAN", "starting_structure": "a calculated one from the Materials Cloud three-dimensional crystals database, as copied in the data set Massive Atomic Diversity", "slab": {"atoms": 32, "thickness_A": 13.1, "surface_cell": {"a": 4.02, "b": 6.97, "gamma": 90.0}}}, "ground_state": {"method": "r²SCAN", "program": "dft", "energy_above_hull_meV_per_atom": 47, "magnetic_order": "ferromagnetic"}, "notes_on_the_results": {"notes": ["The final run leaves forces of up to 0.49 eV/Å, so the slab isn't fully relaxed.", "Another cut of this face gives 2.13 J/m², as the mean of its two sides."]}, "run_times": {"this_property": ["The learned potential PET-OMat, screening and relaxations of candidate slabs, 3 runs (at most 96 atoms): from 23 s (1 face) to 70 s (7 faces) on 16 vCPUs (AMD EPYC), summing to 1.9 min.", "r²SCAN relaxation in a fixed cell, 5 runs (spin-polarised, cell with vacuum): from 2.0 min (16 atoms, 81 k-points, 5 steps) to 46 min (32 atoms, 54 k-points, 8 steps) on 16 vCPUs (AMD EPYC), summing to 73 min.", "r²SCAN single point, 7 runs (spin-polarised): from 47 s (16 atoms, 196 k-points, cell with vacuum) to 12 min (32 atoms, 100 k-points, cell with vacuum) on 16 vCPUs, summing to 44 min.", "r²SCAN single point, 3 runs (4 atoms, spin-polarised): from 2.2 min (3,920 k-points) to 7.6 min (4,620 k-points) on 4 vCPUs (AMD EPYC), summing to 12 min.", "Together these used 32 vCPU-hours.", "These runs were for 5 cuts of its faces together."]}}